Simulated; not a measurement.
{"conductor": "Cu (fcc)", "boundary": "Σ13 (320)[001] symmetric tilt boundary", "disorientation_deg": 22.6, "guest": "Ta", "series": ["The resistance that guests add to the Σ13 (320)[001] symmetric tilt boundary of Cu (fcc)", "The resistance that Ta adds to conductors' grain boundaries"], "method": "Landauer transmission at zero bias between two semi-infinite perfect crystals, from plane-wave PAW DFT in our DFT code, in r²SCAN, PBEsol and LAK (the meta-GGA of Lebeda, Aschebrock and Kümmel), all on one structure. The junction's potential comes from a slab of 98 atoms, with about 15 Å or more of each crystal, k-points that span 38 Å or more, a Gaussian smearing of 0.1 eV and no search for lower electronic states. Each crystal's potential comes from a bulk run of its own. The plane waves fade out smoothly around 450 eV in r²SCAN, 360 eV in PBEsol and 570 eV in LAK. The conductance per area, G, is averaged over the electrons' energies at 300 K, with the atoms at rest, and is summed over 673 inequivalent k-points in r²SCAN, which the program refined. With G₁ and G₂ the perfect crystals' ballistic conductances, the specific resistance is 1/G − (1/G₁ + 1/G₂)/2, a formula that takes the arriving electrons' directions to be randomised. 1 fΩ m² is 10⁻¹⁵ Ω m². Those sizes and methods are of the cell with 4.34 guests per nm². The clean boundary has the same cutoffs, in its own repeat.", "structure_found_by": "The clean boundary is flat, ordered and at 0 K. 3,648 trials on interatomic potentials, ranked by the learned potential PET-MAD, proposed its forms. r²SCAN relaxed the best in a periodic bicrystal, whose boundaries are about 13 Å apart, and this is the lowest that ended soundly, or the simplest that ties with it. It was then set between two perfect crystals at r²SCAN's lattice, which were held at the offset of that bicrystal's grains, and r²SCAN relaxed the 19 Å between them again, in a slab with about 7 Å or more of each. At 1.45 guests per nm², a learned potential proposed the guest's sites, r²SCAN relaxed 7 of them, and the lowest sound one was taken. Each denser cell starts from that site in a smaller repeat, with no new search, so it needn't be the lowest form at its coverage, and whether it would form wasn't calculated. Every cell was relaxed as a bicrystal with guests at one of its two boundaries, whose grains could part and slide, and then between perfect crystals as the clean one was. The guests are an ordered array, and not a random one. The dilute guest had no moment over 0.1 μB, so no cell has spin.", "tests": "On 15 ordered grain boundaries in 11 conductors, 25 Å of each crystal in the slab changed the resistance by at most 0.5%. Relaxing a region about 10 Å thicker around each of those boundaries changed its resistance by at most 2%. As a second code, SIESTA with TBtrans repeated 200 of our smaller ordered boundaries in PBEsol, on the same structures and by the same formula. Of those, 95 had a guest, and 183 were drawn at random. It gave no result on 2 more. Our DFT code's whole resistance differed from SIESTA's by a median 1.3%, and by at most 20%. In seven null tests, in which the guest was the host's own atom in a shaken supercell, the resistance came within 1.5% of the clean boundary's, and our margin for a real change is twice that. Without the refined run, what the guests add in the main method moved by a median 0.2% of the clean boundary's resistance, and by at most 3%, in 51 cells of 19 cases. A null test at copper's coherent twin was then 3.6% off, so without that run the margin is 7% at a boundary that reflects under a tenth.", "lab_check": "We found no usable measurement of what a known amount of an impurity adds to a boundary's resistance. On elemental metals' clean boundaries this method missed its lab check, as in earlier studies, since real polycrystals resisted up to several times as much.", "the_dilute_site": {"about": "In r²SCAN, PBEsol and RPBE, on r²SCAN's structures, scaled to each method's lattice, at a fixed length and at 0 K. A negative energy favours the boundary over the guest's lowest site in the bulk. In 20 tests, twice the area moved such an energy by about 0.04 eV on average (3 to 6% of the mean size), and by 0.2 eV at most. The lab check above isn't of these energies.", "sort": "in place of Cu", "distance_from_the_boundary's_plane_A": 0.0, "segregation_energy_eV": {"r²SCAN": -0.8, "PBEsol": -0.81, "RPBE": -0.59}}, "by_coverage": [{"guests_per_nm2": 1.45, "guests'_spacing_along_their_rows_and_between_those_A": [8.4, 8.2], "doubts": ["Some of these results are doubtful; see the notes after them."], "results": {"r²SCAN": {"specific_resistance_fOhm_m2": 0.414, "conductance_per_fOhm_m2": 0.7868, "perfect_crystal's_ballistic_conductance_per_fOhm_m2": 1.17, "percent_of_channels_reflected": 32.5, "program's_estimate_of_the_k_sum's_error_in_the_conductance_percent": 0.8}, "PBEsol": {"specific_resistance_fOhm_m2": 0.417, "conductance_per_fOhm_m2": 0.785, "perfect_crystal's_ballistic_conductance_per_fOhm_m2": 1.17, "percent_of_channels_reflected": 32.8, "program's_estimate_of_the_k_sum's_error_in_the_conductance_percent": 0.8}, "LAK": {"specific_resistance_fOhm_m2": 0.414, "conductance_per_fOhm_m2": 0.7848, "perfect_crystal's_ballistic_conductance_per_fOhm_m2": 1.16, "percent_of_channels_reflected": 32.5, "program's_estimate_of_the_k_sum's_error_in_the_conductance_percent": 0.7}}, "clean_boundary's_specific_resistance_fOhm_m2": {"r²SCAN": 0.117, "PBEsol": 0.116, "LAK": 0.12}, "added_resistance_fOhm_m2": {"r²SCAN": 0.296, "PBEsol": 0.302, "LAK": 0.294}, "added_as_percent_of_the_clean": {"r²SCAN": 252, "PBEsol": 260, "LAK": 245}, "agreement": "All 3 methods with a value have it raise the resistance, by 245% to 260%.", "in_r²SCAN": {"guest's_neighbours_within_1.25_times_its_shortest_bonds_A": {"Cu": [2.69, 2.69, 2.69, 2.69, 2.69, 2.69, 2.73, 2.73, 2.73, 2.73, 2.73, 2.83, 2.83]}, "widening_over_the_clean_boundary_A": 0.06, "grains'_slide_from_the_start_A": 0.0, "largest_change_in_a_distance_under_3.5_A_from_the_start_A": 0.05, "guest's_Bader_charge_e": 1.23}, "notes_on_the_results": {"doubts": ["In r²SCAN and PBEsol and LAK this cell or the clean one lacks the second, refined self-consistent run, so their difference is less sure."]}}, {"guests_per_nm2": 4.34, "guests'_spacing_along_their_rows_and_between_those_A": [3.6, 6.4], "doubts": ["Some of these results are doubtful; see the notes after them."], "results": {"r²SCAN": {"specific_resistance_fOhm_m2": 0.865, "conductance_per_fOhm_m2": 0.5807, "perfect_crystal's_ballistic_conductance_per_fOhm_m2": 1.17, "percent_of_channels_reflected": 50.2, "program's_estimate_of_the_k_sum's_error_in_the_conductance_percent": 0.7}, "PBEsol": {"specific_resistance_fOhm_m2": 0.871, "conductance_per_fOhm_m2": 0.579, "perfect_crystal's_ballistic_conductance_per_fOhm_m2": 1.17, "percent_of_channels_reflected": 50.4, "program's_estimate_of_the_k_sum's_error_in_the_conductance_percent": 0.7}, "LAK": {"specific_resistance_fOhm_m2": 0.859, "conductance_per_fOhm_m2": 0.5813, "perfect_crystal's_ballistic_conductance_per_fOhm_m2": 1.16, "percent_of_channels_reflected": 50.0, "program's_estimate_of_the_k_sum's_error_in_the_conductance_percent": 0.7}}, "clean_boundary's_specific_resistance_fOhm_m2": {"r²SCAN": 0.117, "PBEsol": 0.116, "LAK": 0.12}, "added_resistance_fOhm_m2": {"r²SCAN": 0.747, "PBEsol": 0.755, "LAK": 0.739}, "added_as_percent_of_the_clean": {"r²SCAN": 637, "PBEsol": 652, "LAK": 615}, "agreement": "All 3 methods with a value have it raise the resistance, by 615% to 652%.", "in_r²SCAN": {"guest's_neighbours_within_1.25_times_its_shortest_bonds_A": {"Cu": [2.68, 2.68, 2.7, 2.7, 2.7, 2.7, 2.73, 2.76, 2.76, 2.76, 2.76, 2.88, 2.88]}, "widening_over_the_clean_boundary_A": 0.14, "grains'_slide_from_the_start_A": 0.01, "largest_change_in_a_distance_under_3.5_A_from_the_start_A": 0.1, "guest's_Bader_charge_e": 1.26}, "notes_on_the_results": {"doubts": ["In r²SCAN and PBEsol and LAK this cell or the clean one lacks the second, refined self-consistent run, so their difference is less sure."]}}], "the_boundary": {"about": "In r²SCAN, for the clean boundary in the periodic bicrystal. A bond joins atoms within 3.05 Å. An atom is disturbed if its neighbours lie, as a root mean square, over a tenth of the shortest bond from their places in either grain.", "lattice_constants_A": [3.576, 3.576, 3.576], "energy_J_m2": 0.842, "excess_volume_A3_per_A2": 0.23, "repeat's_area_A2": 23.0, "the_boundary's_plane_is": "a mirror", "disturbed_atoms_per_nm2": 34.7, "net_bonds_missing_per_nm2": 13.0, "shortest_distances_A": {"bicrystal": {"Cu–Cu": 2.27}, "bulk": {"Cu–Cu": 2.53}}}, "structure_at_4.34_guests_per_nm2": {"guest's_place_among_the_atoms_between_counted_from_0": 18, "repeat_in_the_plane_A": [[3.5757, 0.0, 0.0], [1.7878, 6.4461, 0.0]], "lower_crystal": {"fills_the_heights_below_A": 3.118, "vectors_A": [[-3.5757, 0.0, 0.0], [-1.7878, -6.4461, 0.0], [0.0, 2.4793, 0.4959]], "atoms_A": [["Cu", 0.001, -0.007, 6.341]]}, "atoms_between_A": [["Cu", 1.788, 4.456, 3.368], ["Cu", 3.576, 0.485, 3.864], ["Cu", 3.576, 2.968, 4.354], ["Cu", 3.576, 5.445, 4.863], ["Cu", 1.788, 1.478, 5.343], ["Cu", 1.788, 3.958, 5.848], ["Cu", 0.001, -0.021, 6.354], ["Cu", 3.576, 2.477, 6.824], ["Cu", 3.576, 4.939, 7.368], ["Cu", 1.788, 0.975, 7.808], ["Cu", 1.788, 3.469, 8.343], ["Cu", 1.788, 5.914, 8.855], ["Cu", 3.576, 1.987, 9.249], ["Cu", 3.576, 4.434, 9.931], ["Cu", 1.788, 0.469, 10.251], ["Cu", 1.788, 2.981, 10.883], ["Cu", 1.788, 5.426, 11.442], ["Cu", 3.576, 1.491, 11.601], ["Ta", 3.576, 3.903, 12.765], ["Cu", 1.788, 0.187, 12.765], ["Cu", 3.576, 1.491, 13.93], ["Cu", 1.788, 5.426, 14.088], ["Cu", 1.788, 2.981, 14.648], ["Cu", 1.788, 0.469, 15.279], ["Cu", 3.576, 4.434, 15.6], ["Cu", 3.576, 1.987, 16.282], ["Cu", 1.788, 5.914, 16.676], ["Cu", 1.788, 3.469, 17.187], ["Cu", 1.788, 0.974, 17.722], ["Cu", 3.576, 4.939, 18.162], ["Cu", 3.576, 2.477, 18.707], ["Cu", 0.001, -0.021, 19.177], ["Cu", 1.788, 3.958, 19.683], ["Cu", 1.788, 1.477, 20.188], ["Cu", 3.576, 5.445, 20.668], ["Cu", 3.576, 2.968, 21.176], ["Cu", 3.576, 0.484, 21.666], ["Cu", 1.788, 4.456, 22.163]], "upper_crystal": {"fills_the_heights_above_A": 22.412, "vectors_A": [[3.5757, 0.0, 0.0], [1.7878, 6.4461, 0.0], [0.0, -2.4793, 0.4959]], "atoms_A": [["Cu", 0.001, -0.007, 19.189]]}}, "run_times": ["r²SCAN relaxation between two leads, in our DFT code (66 atoms): 12 s on one H200.", "r²SCAN relaxation of a bicrystal and its third vector, in our DFT code, 2 runs (150 atoms): 89 to 229 s each on 32 vCPUs (AMD EPYC 9755).", "r²SCAN relaxation between two leads, in our DFT code, 2 runs (66 to 198 atoms): 297 to 754 s each on 32 vCPUs (Intel Xeon).", "r²SCAN transmission in our DFT code, 3 runs (98 to 294 atoms): 50 to 340 s each on one H100.", "PBEsol transmission in our DFT code, 3 runs (98 to 294 atoms): 50 to 288 s each on one H100.", "LAK transmission in our DFT code, 2 runs (98 to 294 atoms): 76 to 651 s each on one H100.", "LAK transmission in our DFT code (98 atoms): 562 s on 32 vCPUs (AMD EPYC).", "r²SCAN relaxation of a bicrystal and its third vector, in our DFT code, 2 runs (50 atoms): 28 to 80 s each on 16 vCPUs (Intel Xeon)."]}